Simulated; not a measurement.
{"formula": "Ca2ZnO3", "space_group": "Cmc2_1", "property": "orbital make-up of the electronic states", "method": {"name": "r²SCAN, with Löwdin's projections of the states", "program": "our DFT code", "known_error": "In our tests on 61 crystals, our DFT code and VASP agreed within 0.05 eV on a centre and 1 point on a share nine times in ten, but another choice of orbitals often changes a share by 10 to 60% of itself, and typically moves a centre by 0.1 eV, or by 0.3 for an early metal's d and 0.7 for a metal's p."}, "notes": ["Our DFT code projects the states on free atoms' orbitals, made orthogonal by Löwdin's method, and our own script averages over energy, so counts and shares are approximate.", "A shell's centre is the mean energy of the middle 80% of its filled states, over all its element's atoms, and its marks are the means around their 10% and 90% points. Its count includes its share of the bonds, so a formally empty shell has one too.", "What a shell has below the lowest energy that is counted, as in the 2s bands of N, O and F, is left out, so its count can be short.", "In our tests against measurement (in arXiv:1505.05245 and arXiv:2007.11150), r²SCAN put the d states of Zn and Cd 1.6 to 3.2 eV too high.", "Energies are from the valence-band top, and states are counted down to −12 eV, or −17 for Zn 3d. A shell may have gaps between its marks, so its centre is a mean and needn't be a level. Weight in a distant band can pull a mark far out, and the centre too.", "The shares of the highest filled and the lowest empty state are means over any states that are degenerate with them. Those within 0.3 eV can differ, since a flatter band nearby can outweigh that state.", "The empty d shell of Ca is projected on for the shares, and not for the counts.", "The d shell of Ca is wide enough to take in part of the neighbours' states, so its weight in the filled states can be too high.", "The remaining notes are on the crystal's structure and ground state.", "The gap in r²SCAN is typically 20 to 30% too narrow, by our tests."], "caution": "Some of these results are doubtful; see the notes after them.", "structure": {"cell": {"a": 11.246, "b": 6.483, "c": 4.83}, "sites": [["Ca", "8b", 0.1601, 0.1772, 0], ["Zn", "4a", 0, 0.3382, 0.4701], ["O", "4a", 0, 0.3683, 0.051], ["O", "8b", 0.1536, 0.1766, 0.5095]], "relaxed_in": "r²SCAN", "starting_structure": "a calculated one from the Alexandria database"}, "values": {"filled_shells": {"Zn 3d": {"electrons_per_atom": 10.0, "centre_eV": -4.31, "lower_mark_eV": -4.8, "upper_mark_eV": -2.0}, "O 2p": {"electrons_per_atom": 5.4, "centre_eV": -1.63, "lower_mark_eV": -3.9, "upper_mark_eV": -0.5}}, "shares_within_0.3_eV_of_the_valence_band_top_percent": {"O 2p": 80, "Zn 3d": 14, "Ca 3d": 3, "the rest": 3}, "shares_within_0.3_eV_of_the_conduction_band_bottom_percent": {"O 2p": 6, "Ca 3d": 2, "the rest": 91}, "shares_of_the_highest_filled_state_percent": {"O 2p": 80, "Zn 3d": 15, "Ca 3d": 3, "the rest": 2}, "shares_of_the_lowest_empty_state_percent": {"O 2p": 4, "Ca 3d": 2, "the rest": 94}}, "ground_state": {"method": "r²SCAN", "program": "our DFT code", "energy_above_hull_meV_per_atom": 100, "magnetic_order": "none"}, "notes_on_the_results": {"notes": ["The rest of the states lies in shells that aren't named, such as most elements' outer s, or in no orbital, as between the atoms. At the conduction-band bottom it is so large that the named shells are a poor description. Most metals' empty p shells aren't projected on, so their neighbours' counts and shares take in part of that weight."]}, "run_times": {"this_property": ["Our DFT code, r²SCAN single point with density of states, 2 runs (12 atoms, 5×5×5 k-mesh, 1,200-point k-mesh for the density of states): 19 to 25 s each on 16 vCPUs (AMD EPYC).", "Of these, the runs added for the analysis of the shells (methods run: r²SCAN) used 6.7 vCPU-minutes.", "Of these, the runs added for the analysis of the band edges (methods run: r²SCAN) used 5.1 vCPU-minutes.", "A calculation may also rest on runs that weren't added for it."]}}